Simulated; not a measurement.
{"formula": "Y3BS6", "space_group": "Cmc2_1", "property": "refractive index and optical absorption", "method": {"name": "r²SCAN by independent particles, moved to HSE06's gap, without excitons, local fields, phonons or spin–orbit coupling", "program": "dft", "known_error": "In our tests on 54 crystals with direct gaps over 1.2 eV, it missed the refractive index measured below the gap by 3% on average, while Abbe numbers were about a quarter too high, and absorption near the edge was often only half the measured."}, "notes": ["The onsets share the error of HSE06's gap. In our tests on 150 semiconductors to which it gave 1 to 4 eV, HSE06 missed the measured gap by 0.3 eV on average, and was up to about 1 eV too narrow in ionic ones.", "Coordinates of k are in the reciprocal axes of the conventional cell.", "The remaining notes are on the crystal's structure and ground state.", "The gap in r²SCAN is typically 20 to 30% too narrow, by our tests."], "structure": {"cell": {"a": 10.594, "b": 13.019, "c": 6.249}, "sites": [["Y", "4a", 0, 0.101, 0], ["Y", "8b", 0.1829, 0.3983, 0.0941], ["B", "4a", 0, 0.3039, 0.6433], ["S", "4a", 0, 0.292, 0.3317], ["S", "4a", 0, 0.4454, 0.7577], ["S", "8b", 0.1484, 0.2426, 0.7783], ["S", "8b", 0.1623, 0.0304, 0.2979]], "relaxed_in": "r²SCAN", "starting_structure": "a calculated one from the Alexandria database"}, "values": {"refractive_index_at_long_wavelengths": 2.43, "electronic_permittivity": 5.9, "refractive_index_at_589_nm": 2.56, "refractive_index_at_589_nm_by_polarisation": {"along a": 2.58, "along b": 2.51, "along c": 2.58}, "birefringence_at_long_wavelengths": 0.056, "birefringence_at_589_nm": 0.071, "abbe_number": 14, "onset_of_direct_absorption_at_1_per_μm_eV": 3.12, "onset_above_band_gap_eV": 0.24, "onset_of_direct_absorption_at_10_per_μm_eV": 3.53, "direct_absorption_at_589_nm_per_μm": 0, "efficiency_of_an_ideal_solar_cell_0.5_μm_thick_by_direct_absorption_percent": 3.6}, "ground_state": {"method": "r²SCAN", "program": "dft", "energy_above_hull_meV_per_atom": 49, "magnetic_order": "none"}, "notes_on_the_results": {"notes": ["Every transition is moved up by 0.60 eV, which makes the least direct gap 2.91 eV, as in HSE06. The band gap in HSE06 is 2.88 eV, and without phonons nothing is absorbed between the two.", "The transition across r²SCAN's least direct gap, at the zone-boundary point k = (0, 1, 0), is weak: its Kane energy 2|p|²/m is 0.09 eV, as a mean over polarisations (0.00 along a, 0.00 along b and 0.26 along c). The first transition at that point whose mean Kane energy is 1 eV or more lies 0.50 eV higher.", "Some polarisation reaches 1 per μm at 3.01 eV, and at 3.31 eV all of them do, a spread of 0.30 eV. By axis, it is first reached at 3.12 eV along a, 3.31 eV along b and 3.01 eV along c.", "Up to 10 eV, the mean ε₂, smoothed, has a peak of 9.7 at 6.6 eV.", "Sunlight (AM1.5G) offers 2.6 mA/cm² above the band gap of 2.88 eV, of which a film 500 nm thick on a mirror, with no reflection at its front, absorbs 1.5. With only the radiative loss of a perfect absorber with that gap, a film's efficiency would be 3.6%."]}, "run_times": {"this_property": ["HSE06 single point with band energies (20 atoms, 36 k-points, bands at 7 k-points): 66 s on 16 vCPUs (AMD EPYC).", "r²SCAN single point with independent-particle optics, 2 runs (20 atoms, 48 k-points): 35 s (1 k-point for the optics, 63 empty bands) and 18 min (112 empty bands) on 4 vCPUs (AMD EPYC).", "Together these used 94 vCPU-minutes."]}}